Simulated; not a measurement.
{"formula": "YCo2Ga", "space_group": "R-3m", "property": "relaxed structure and formation energy", "method": {"name": "r²SCAN", "program": "dft", "known_error": "On magnetic metals in our tests, it missed measured formation enthalpies by 0.08 eV per atom and volumes by 2% on average. Its competing phases and elements may have used any of our builds. Put on one zero, their energies agreed within 0.13 meV per atom in nine of ten, but about one magnetic run in fifty ended in another state."}, "notes": ["A learned potential took the relaxation's first steps, and DFT finished it. No distortion of lower symmetry was looked for, except any that an order of spins or orbitals brings, so the crystal may be unstable against one.", "The hull is built from a list of measured and predicted phases of these elements, in the same method. Most of those were relaxed by a learned potential and then loosely by DFT, which in a few left the potential's cell as it was.", "In our tests the cohesive energies of 22 transition metals missed by 0.4 eV per atom on average, and a compound carries its elements' errors in proportion.", "The states at the Fermi level are averaged over about 0.1 eV.", "The formation energy is relative to hcp Y (ferromagnetic in r²SCAN, unlike the real metal; the moments lower that metal by about 40 meV per Y atom), ferromagnetic fcc Co (lower in r²SCAN than its usual form) and α-Ga.", "r²SCAN puts the magnetic metals Cr, Fe and Co too low in energy beside many of their compounds, so one that has been made can seem unstable, most of all where that element is among its competing phases. In our tests, the formation energies of CoSb, Co₂P, Zr₂Co, HfCo₂, FeGe, FeSi and Cr₃Si lay about 0.1 to 0.2 eV per atom above measured ones, but those of Pt's alloys with Cr or Fe (CrPt₃, FePt, FePt₃ and Fe₃Pt) lay about as far below.", "r²SCAN can give a metal moments that are too large, or that the real one lacks, and can choose the wrong order."], "caution": "Some of these results are doubtful; see the notes after them.", "structure": {"cell": {"a": 4.138, "c": 14.578}, "sites": [["Y", "3a", 0, 0, 0], ["Co", "6c", 0, 0, 0.1833], ["Ga", "3b", 0, 0, 0.5]], "relaxed_in": "r²SCAN", "before_relaxation": {"source": "a calculated one from the Alexandria database", "space_group": "R-3m", "cell": {"a": 4.135, "c": 13.97}, "sites": [["Y", "3a", 0, 0, 0], ["Co", "6c", 0, 0, 0.1908], ["Ga", "3b", 0, 0, 0.5]]}}, "values": {"formation_energy_eV_per_atom": -0.235, "energy_above_hull_meV_per_atom": 147, "cohesive_energy_eV_per_atom": 4.34, "band_gap_eV": 0.0, "states_at_fermi_level_per_eV_per_atom": 0.5, "unenhanced_sommerfeld_coefficient_mJ_per_K2_per_mol_of_atoms": 1.18, "density_g_per_cm3": 6.37, "volume_Å3_per_atom": 18.01, "magnetic_order": "ferromagnetic", "kind_of_order_is_decided_in_this_method": false, "net_moment_μB_per_formula_unit": 3.2, "dimensions_of_bonding": 3, "is_polar": false, "nearest_neighbours_Å": {"Co–Ga": 2.4, "Y–Co": 2.67}, "neighbours": {"Y": "8 Co (2 at 2.67 and 6 at 3.24 Å, the nearest two 180° apart) and 6 Ga at 3.41 Å", "Co": "3 Ga at 2.40 Å, 3 Co at 2.44 Å and 4 Y (1 at 2.67 and 3 at 3.24 Å)", "Ga": "6 Co at 2.40 Å and 6 Y at 3.41 Å [distorted icosahedron]"}, "lowest_mixture_of_other_formulas": [{"formula": "YGa", "space_group": "Cmcm", "share_of_atoms": 0.5, "formation_energy_eV_per_atom": -0.764, "structure_is_from": "the Materials Project"}, {"formula": "Co", "share_of_atoms": 0.5}], "energy_above_that_mixture_meV_per_atom": 147}, "notes_on_the_results": {"notes": ["Another structure of this formula, one built by analogy in space group Pmma, lies 109 meV per atom below the crystal. That structure has a formation energy of −0.344 eV per atom and 16.5 Å³ per atom, and is listed with 8 atoms in its primitive cell. On its own mesh of k-points, that structure's gap is zero in r²SCAN.", "The magnetic order is undecided, since the lowest states are too close to rank with confidence."]}, "run_times": {"relaxation_and_ground_state": ["The learned potential PET-OMat, first guess at the structure, which DFT may not use (4 atoms): 7 s on 4 vCPUs (AMD EPYC).", "r²SCAN single point, 9 runs: from 4 s (4 atoms, 500 k-points, light settings) to 26 s (8 atoms, 250 k-points, spin-polarised, light settings) on 4 vCPUs (Intel Xeon), summing to 2.2 min.", "r²SCAN single point, 6 runs (spin-polarised): from 6 s (8 atoms, 392 k-points, light settings) to 35 s (16 atoms, 324 k-points) on 16 vCPUs, summing to 2.1 min.", "r²SCAN relaxation (4 atoms, 675 k-points, spin-polarised, 7 steps): 26 s on 4 vCPUs (Intel Xeon).", "r²SCAN relaxation, 6 runs (spin-polarised): from 10 s (8 atoms, 270 k-points, 8 steps) to 42 s (8 atoms, 2,000 k-points, 5 steps) on 16 vCPUs, summing to 2.6 min.", "r²SCAN single point (8 atoms, 392 k-points, spin-polarised, light settings): 28 s on 4 vCPUs (Intel Xeon).", "r²SCAN single point with band energies (4 atoms, 4,000 k-points, bands at 317 k-points, spin-polarised): 10 s on 16 vCPUs (AMD EPYC).", "Together these used 90 vCPU-minutes."]}}